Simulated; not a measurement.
{"material": "amorphous Ni₇₀W₃₀", "nominal_atomic_percent": {"Ni": 70.0, "W": 30.0}, "how_its_cells_were_made": "The learned potential PET-MAD-S 1.6 cooled 6 melts of about 100 atoms (starting temperature 2100 to 2200 K) at 16 to 150 K/ps, with its pressure corrected to DFT's, to 45% of their starting temperature, and then to 300 K in a few ps. VASP, in r²SCAN at one k-point, without spin, then relaxed each glass's atoms and volume at 0 K. So fast a quench leaves more disorder than a real glass has, and the composition may really crystallise or unmix.", "cell": "Number 6 of 6. One cell's values scatter about the glass's.", "atoms_in_the_cell": {"Ni": 70, "W": 30}, "structure": {"method": "A learned potential's quench, relaxed in r²SCAN by VASP.", "cubic_cell_side_angstrom": 10.686, "positions_angstrom": {"Ni": [[1.08, 1.51, 5.26], [7.57, 7.44, 5.62], [3.94, 8.71, 4.71], [1.75, 4.67, 1.6], [3.95, 3.38, 1.27], [2.41, 6.48, 9.22], [4.45, 4.68, 5.56], [10.49, 6.33, 1.37], [8.81, 1.44, 2.41], [5.9, 8.31, 0.63], [7.36, 9.31, 7.33], [4.62, 3.09, 3.54], [6.6, 5.48, 6.52], [8.85, 5.46, 5.3], [1.46, 8.23, 4.76], [5.28, 9.94, 2.43], [8.31, 0.22, 9.63], [10.57, 5.08, 3.43], [4.09, 9.81, 0.33], [6.1, 1.63, 2.25], [6.2, 6.34, 2.02], [3.5, 3.29, 8.02], [6.76, 1.84, 8.63], [0.52, 10.13, 6.84], [1.0, 8.59, 9.21], [5.65, 3.25, 7.03], [2.67, 5.49, 7.06], [4.08, 5.28, 2.96], [7.21, 0.13, 3.74], [6.38, 6.21, 10.18], [2.6, 1.72, 3.47], [5.48, 6.83, 4.44], [0.14, 9.98, 4.52], [10.13, 1.3, 0.36], [3.71, 0.99, 1.68], [0.52, 8.68, 2.26], [10.38, 3.61, 5.3], [0.7, 5.94, 5.58], [10.44, 2.03, 7.13], [7.72, 8.45, 9.67], [9.53, 9.09, 8.27], [9.85, 7.16, 9.87], [0.13, 0.37, 8.96], [2.04, 1.39, 7.57], [3.08, 6.49, 4.91], [4.47, 1.05, 7.78], [8.65, 0.59, 7.31], [6.07, 9.27, 5.25], [10.07, 7.94, 6.22], [1.54, 3.58, 6.71], [4.73, 9.33, 7.18], [5.4, 3.62, 9.91], [8.58, 9.61, 5.26], [4.73, 0.57, 4.23], [1.6, 2.36, 1.03], [0.45, 6.65, 7.93], [4.59, 7.07, 6.59], [7.69, 2.27, 0.41], [6.55, 2.27, 4.52], [8.6, 3.42, 3.7], [7.29, 4.45, 8.52], [0.97, 2.7, 9.31], [2.65, 9.83, 3.01], [8.4, 5.54, 2.62], [6.26, 7.41, 8.1], [9.16, 9.76, 2.74], [2.79, 4.21, 10.03], [0.43, 2.77, 3.25], [5.54, 1.27, 10.67], [4.31, 7.94, 9.38]], "W": [[8.33, 7.59, 1.2], [9.12, 2.63, 9.18], [2.27, 7.85, 0.57], [9.91, 9.47, 0.18], [0.5, 5.01, 9.97], [2.75, 10.48, 5.73], [6.58, 4.72, 4.17], [4.11, 7.79, 2.39], [4.74, 5.41, 8.37], [2.2, 4.13, 4.37], [8.03, 3.08, 6.47], [9.68, 7.49, 3.85], [9.91, 3.62, 1.36], [7.08, 8.33, 3.28], [8.47, 5.01, 10.59], [9.29, 1.28, 4.87], [2.83, 10.02, 8.67], [6.38, 3.97, 1.6], [3.3, 1.73, 9.98], [6.43, 0.72, 6.33], [1.74, 6.62, 2.99], [8.54, 6.73, 7.82], [1.67, 10.51, 0.35], [3.7, 2.28, 5.72], [4.16, 5.86, 0.5], [9.97, 4.51, 7.61], [0.54, 0.53, 2.56], [2.34, 7.99, 6.99], [5.85, 9.98, 9.26], [7.35, 10.37, 1.14]]}}, "density": {"method": "The volume that VASP's r²SCAN gave after the learned potential's quench.", "known_error": "Against 31 measured amorphous metals it was 3% high on average, and its root-mean-square error in a change was 9%.", "g_per_cm3": 13.1}, "resistivity": {"method": "Calculated by the Kubo–Greenwood formula, in r²SCAN without spin, by our plane-wave PAW DFT code, at 500 eV on a shifted 3×3×3 mesh. The formula's delta function is broadened to a half-width of 0.1 eV at 1/e of its height. The conductivity is averaged over the axes. The structure is VASP's relaxed one, with no thermal motion, so the temperature enters only by the Fermi function. Spin–orbit coupling, localisation beyond the cell, and a real sample's impurities, voids and surfaces are left out.", "known_error": "It narrowly missed our bar on 93 measured amorphous metals with under 40% of Mn, Fe and Co. It was about 10% low on average, and the root-mean-square error of the logarithm was 26% (32% among films), against 53% for one constant. By a split made afterwards, the 71 that are based on transition metals give 21% against 28%, with 83% of clearly different pairs in the right order, where our bar is 85%. All ten that measure over 300 µΩ cm came out at 0.4 to 0.7 of that. Only one of the 93 held nitrogen, and none was a boride or phosphide of an early transition metal.", "at_300_k_microohm_cm": 138.0, "at_other_broadenings_microohm_cm": {"0.05 eV": 142.0, "0.2 eV": 132.0, "0.4 eV": 130.0}, "notes_on_the_results": {"cautions": ["Among the checked alloys that were calculated at 100 to 200 µΩ cm, one constant did as well as this method (22%), so a small difference from another such alloy may not be real."]}}, "density_of_states": {"method": "Our sums over the same levels, in r²SCAN without spin, by our plane-wave PAW DFT code, each broadened by exp(−x²/s²) with s = 0.15 eV, and counting both spins.", "known_error": "It wasn't checked against measurements. A measured Sommerfeld coefficient is larger than the bare one, by the electrons' coupling to vibrations and spins.", "at_the_fermi_level_per_ev_and_atom": 0.89}, "run_times": ["r²SCAN ground state and Kubo–Greenwood sums in our DFT code (100 atoms): 240 s on 16 vCPUs (AMD EPYC)."]}